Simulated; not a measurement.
{"formula": "Y3Mg7Ir4", "space_group": "C2/m", "property": "Bader charges", "method": {"name": "r²SCAN, with Bader's analysis of the density", "program": "our DFT code", "known_error": "In our tests on over 100 crystals, our DFT code's and VASP's mean charges of an element differed by 0.01 e in the median, and by about 0.3 e at most, in perchlorates, where our DFT code's match a calculation with all the electrons."}, "notes": ["Sites are numbered by element in the order of the structure's list, and are given only where an element's atoms differ by 0.05 e or more.", "A Bader charge is not an oxidation state: in a salt it's usually smaller, and in an alloy it also counts how the atoms share the space.", "Our own script averages the atoms' charges, and gives any maximum of the density on a bond between two like atoms of a non-metal or metalloid to those atoms.", "Electrons between the atoms, as in an electride, count as an atom's unless the density has a maximum there.", "The values leave out spin–orbit coupling."], "structure": {"cell": {"a": 15.943, "b": 4.139, "c": 10.409, "beta": 124.26}, "sites": [["Y", "2a", 0, 0, 0], ["Y", "4i", 0.2991, 0, 0.2789], ["Mg", "2c", 0, 0, 0.5], ["Mg", "4i", 0.171, 0, 0.4303], ["Mg", "4i", 0.3204, 0, 0.9897], ["Mg", "4i", 0.4875, 0, 0.7135], ["Ir", "4i", 0.1097, 0, 0.8083], ["Ir", "4i", 0.336, 0, 0.7444]], "relaxed_in": "r²SCAN", "starting_structure": "a calculated one from the Alexandria database"}, "values": {"mean_charges_e": {"Y": 1.65, "Mg": 1.39, "Ir": -3.67}, "charges_of_unlike_sites_e": {"Y1": 1.78, "Y2": 1.59, "Mg1": 1.17, "Mg2": 1.41, "Mg3": 1.5, "Mg4": 1.37, "Ir1": -3.83, "Ir2": -3.51}, "mean_basin_volumes_Å3": {"Y": 16.8, "Mg": 7.8, "Ir": 44.8}}, "ground_state": {"method": "r²SCAN", "program": "our DFT code", "energy_above_hull_meV_per_atom": 75, "magnetic_order": "none"}, "run_times": {"this_property": ["Our DFT code, r²SCAN single point with Bader charges (14 atoms, 375 k-points): 19 s on 16 vCPUs (Intel Xeon)."]}}